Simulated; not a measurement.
{"formula": "Y2BiIrO8", "space_group": "Cmmm", "property": "orbital make-up of the electronic states", "method": {"name": "r²SCAN, with Löwdin's projections of the states", "program": "our DFT code", "known_error": "In our tests on 61 crystals, our DFT code and VASP agreed within 0.05 eV on a centre and 1 point on a share nine times in ten, but another choice of orbitals often changes a share by 10 to 60% of itself, and typically moves a centre by 0.1 eV, or by 0.3 for an early metal's d and 0.7 for a metal's p."}, "notes": ["Our DFT code projects the states on free atoms' orbitals, made orthogonal by Löwdin's method, and our own script averages over energy, so counts and shares are approximate.", "A shell's centre is the mean energy of the middle 80% of its filled states, over all its element's atoms, and its marks are the means around their 10% and 90% points. Its count includes its share of the bonds, so a formally empty shell has one too.", "What a shell has below the lowest energy that is counted, as in the 2s bands of N, O and F, is left out, so its count can be short.", "Energies are from the valence-band top, and states are counted down to −12 eV, or −17 for Bi 6s. A shell may have gaps between its marks, so its centre is a mean and needn't be a level. Weight in a distant band can pull a mark far out, and the centre too.", "The shares of the highest filled and the lowest empty state are means over any states that are degenerate with them. Those within 0.3 eV can differ, since a flatter band nearby can outweigh that state.", "The rest of the states lies in shells that aren't named, such as most elements' outer s, or in no orbital, as between the atoms. Most metals' empty p shells aren't projected on, so their neighbours' counts and shares take in part of that weight.", "The d shell of Y is wide enough to take in part of the neighbours' states, so its weight in the filled states can be too high.", "These states are calculated without spin–orbit coupling, which would split Bi 6p and Ir 5d.", "The remaining notes are on the crystal's structure and ground state.", "The magnetic orders were compared without spin–orbit coupling, which is strong on Ir, and can change which is lowest.", "r²SCAN can choose the wrong magnetic order, or give one to a crystal that really has none."], "caution": "The crystal's structure or ground state is in some doubt; see the notes after the results.", "structure": {"cell": {"a": 6.93, "b": 7.125, "c": 6.652}, "sites": [["Y", "4k", 0, 0, 0.2552], ["Bi", "2b", 0.5, 0, 0], ["Ir", "2c", 0.5, 0, 0.5], ["O", "4g", 0.1991, 0, 0], ["O", "4h", 0.2258, 0, 0.5], ["O", "8n", 0, 0.3209, 0.2705]], "relaxed_in": "r²SCAN", "starting_structure": "a calculated one from the Alexandria database"}, "values": {"filled_shells": {"Y 4d": {"electrons_per_atom": 1.1, "centre_eV": -3.23, "lower_mark_eV": -5.8, "upper_mark_eV": -1.4}, "Bi 6s": {"electrons_per_atom": 1.2, "centre_eV": -9.35, "lower_mark_eV": -9.7, "upper_mark_eV": -4.7}, "Bi 6p": {"electrons_per_atom": 1.1, "centre_eV": -4.57, "lower_mark_eV": -6.1, "upper_mark_eV": -2.2}, "Ir 5d": {"electrons_per_atom": 6.2, "centre_eV": -4.21, "lower_mark_eV": -6.3, "upper_mark_eV": -0.3}, "O 2p": {"electrons_per_atom": 4.9, "centre_eV": -2.86, "lower_mark_eV": -5.7, "upper_mark_eV": -1.1}}, "shares_within_0.3_eV_of_the_valence_band_top_percent": {"O 2p": 55, "Ir 5d": 39, "Y 4d": 4, "the rest": 2}, "shares_within_0.3_eV_of_the_conduction_band_bottom_percent": {"Ir 5d": 46, "O 2p": 42, "Y 4d": 5, "Bi 6s": 3, "the rest": 3}, "shares_of_the_highest_filled_state_percent": {"O 2p": 59, "Ir 5d": 37, "Y 4d": 3, "the rest": 1}, "shares_of_the_lowest_empty_state_percent": {"Ir 5d": 51, "O 2p": 37, "Y 4d": 7, "Bi 6s": 2, "the rest": 3}}, "ground_state": {"method": "r²SCAN", "program": "our DFT code", "energy_above_hull_meV_per_atom": 39, "magnetic_order": "antiferromagnetic"}, "notes_on_the_results": {"notes": ["The remaining notes are on the crystal's structure and ground state.", "Without a U, the gap in r²SCAN of a compound with moments on an open d shell can be several times too narrow."]}, "run_times": {"this_property": ["Our DFT code, r²SCAN single point with density of states (24 atoms, 4×4×4 k-mesh, 9×9×9 k-mesh for the density of states, spin-polarised): 46 s on 16 vCPUs (AMD EPYC)."]}}